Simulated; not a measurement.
{"material": "amorphous Al₀.₆Hf₀.₄O₁.₇ on GaP", "family": "amorphous insulators on silicon, germanium and other cubic channels", "design": {"channel": "GaP", "host": "Al", "guest": "Hf", "share": 0.4, "nitrogen": 0}, "what": "one cell of amorphous Al₀.₆Hf₀.₄O₁.₇", "formula": "Al24Hf16O68", "method": "Quenched from the melt with the learned potential PET-MAD, which also gave the vibrations, and relaxed with its cell in r²SCAN (our DFT code). The gap with vibrations is from one snapshot, so its difference from the gap at rest is noisy. A gap is at Γ. It passes over one filled level for every 20 anions, and up to as many empty ones that are spread over fewer than ten atoms. The optical permittivity is from r²SCAN in VASP.", "check_against_measurements": {"summary": "This method failed its check, against internal photoemission from one group on 12 channels and photoemission from seven groups on silicon. Between channels, a change in the insulator's conduction edge over the channel's valence edge was 0.68 eV off (root mean square), where 0.5 was allowed and predicting no change gives 0.70. A change of insulator was 0.69 eV off for electrons, against 0.64, and 0.87 for holes, against 0.92. Without silica, both were about twice as far off as predicting no change. Against internal photoemission, the conduction edges of insulators other than silica lay 0.5 eV too low on silicon, on average, and 0.5 eV too high on germanium. Barriers for holes were 0.7 eV too high on average, and Al₂O₃'s and HfO₂'s on silicon 0.9 to 2.3 eV too high. Nine of the alloy channels weren't compared, SiGe among them. The channel's gap, which the barrier for electrons subtracts, is unchecked, as are the density, the permittivity and the bonds.", "properties": {}}, "caveats": ["By our own rule, a cell is partly crystallised if its cations' strongest Bragg peak is over half a perfect crystal's. Glassy ones have 0.15 to 0.4 of it, and some lie between.", "The hybrid's gaps of these glasses can miss those of real films by about 2 eV either way. Silica's is 9.9 eV against a measured 8.9 (Afanas'ev and Stesmans, 2000)."], "quench_ps": 13.8, "partly_crystallised": false, "density_g_cm3": 5.532, "optical_permittivity_zz": 3.193, "gap_ev": {"r2scan": 4.42, "hse06": 5.5, "dielectric_dependent_pbe0": 6.861, "dielectric_dependent_pbe0_with_vibrations": 6.713}, "cations": {"Al": {"anions_around": 4.333, "median_bond_angstrom": 1.79}, "Hf": {"anions_around": 6.125, "median_bond_angstrom": 2.109}}, "largest_force_left_ev_angstrom": 0.037, "structure_from_learned_potential": {"lattice_angstrom": [[11.085, 0.0, 0.0], [0.0, 11.085, 0.0], [0.0, 0.0, 11.085]], "sites_fractional": [["Hf", 0.856, 0.1259, 0.8857], ["Al", 0.2473, 0.87, 0.192], ["Hf", 0.1628, 0.1201, 0.7091], ["O", 0.0717, 0.1366, 0.3482], ["Al", 0.4613, 0.0899, 0.3466], ["O", 0.4184, 0.7203, 0.7529], ["Al", 0.9439, 0.6495, 0.244], ["Hf", 0.3029, 0.8454, 0.694], ["O", 0.5889, 0.1832, 0.3361], ["O", 0.6235, 0.4872, 0.6843], ["O", 0.9447, 0.34, 0.153], ["Hf", 0.6618, 0.8951, 0.8131], ["O", 0.5593, 0.7457, 0.0948], ["O", 0.4086, 0.3854, 0.7321], ["O", 0.801, 0.5935, 0.5527], ["O", 0.1893, 0.0622, 0.5348], ["Hf", 0.1605, 0.6561, 0.0535], ["O", 0.6743, 0.7494, 0.6976], ["Al", 0.5322, 0.2654, 0.0119], ["Hf", 0.7809, 0.3927, 0.2125], ["Al", 0.1153, 0.6018, 0.6204], ["Al", 0.8741, 0.2406, 0.6486], ["O", 0.0472, 0.5242, 0.9666], ["O", 0.7858, 0.0118, 0.7569], ["Hf", 0.0811, 0.3482, 0.0022], ["O", 0.8059, 0.2211, 0.301], ["O", 0.2069, 0.0933, 0.8882], ["Al", 0.295, 0.7832, 0.4052], ["Al", 0.9049, 0.497, 0.4749], ["O", 0.3971, 0.1709, 0.49], ["O", 0.9121, 0.7563, 0.3511], ["O", 0.1788, 0.8869, 0.3457], ["O", 0.8244, 0.6365, 0.8571], ["O", 0.3854, 0.8442, 0.2847], ["O", 0.1993, 0.275, 0.627], ["Hf", 0.5863, 0.3189, 0.7581], ["O", 0.6331, 0.7934, 0.3358], ["Al", 0.8655, 0.8833, 0.0746], ["O", 0.3218, 0.1427, 0.2858], ["Al", 0.0431, 0.2574, 0.2505], ["Hf", 0.7146, 0.6647, 0.0095], ["O", 0.9851, 0.1476, 0.7131], ["O", 0.2369, 0.3502, 0.9222], ["O", 0.9839, 0.6079, 0.7071], ["O", 0.669, 0.4207, 0.4143], ["Hf", 0.3927, 0.0524, 0.9044], ["Al", 0.4814, 0.0793, 0.5942], ["O", 0.873, 0.7219, 0.1123], ["O", 0.5159, 0.9915, 0.4568], ["O", 0.7457, 0.0985, 0.0188], ["O", 0.5477, 0.6465, 0.5439], ["Al", 0.829, 0.6768, 0.6916], ["O", 0.7324, 0.513, 0.097], ["O", 0.9577, 0.9832, 0.9779], ["O", 0.644, 0.2788, 0.1237], ["O", 0.5834, 0.2146, 0.6101], ["O", 0.0802, 0.7446, 0.9047], ["O", 0.8911, 0.8243, 0.6805], ["O", 0.7706, 0.2649, 0.7727], ["O", 0.0898, 0.5943, 0.2051], ["O", 0.1061, 0.832, 0.1112], ["Al", 0.0369, 0.8537, 0.6381], ["O", 0.9847, 0.9505, 0.5232], ["O", 0.4028, 0.1805, 0.0483], ["Al", 0.1868, 0.5013, 0.3851], ["Al", 0.2918, 0.4063, 0.6289], ["Al", 0.9827, 0.6242, 0.8643], ["O", 0.8761, 0.5146, 0.3163], ["O", 0.1425, 0.2241, 0.1267], ["O", 0.2261, 0.5288, 0.6953], ["O", 0.5083, 0.3969, 0.9303], ["O", 0.3193, 0.5834, 0.9483], ["O", 0.5154, 0.9176, 0.9181], ["Al", 0.3567, 0.4411, 0.8803], ["Hf", 0.6964, 0.1076, 0.1928], ["Al", 0.6541, 0.5309, 0.5281], ["Hf", 0.2363, 0.228, 0.4411], ["O", 0.8063, 0.9487, 0.2143], ["O", 0.563, 0.9521, 0.6669], ["O", 0.3111, 0.7487, 0.098], ["O", 0.5363, 0.1729, 0.8694], ["O", 0.3792, 0.8255, 0.5337], ["O", 0.1351, 0.3585, 0.3298], ["O", 0.2963, 0.4083, 0.4707], ["O", 0.3026, 0.8692, 0.8844], ["O", 0.2618, 0.636, 0.3846], ["Al", 0.5316, 0.8405, 0.2219], ["Al", 0.2772, 0.1447, 0.1365], ["Al", 0.8388, 0.9771, 0.5978], ["Hf", 0.7016, 0.2455, 0.457], ["O", 0.8093, 0.1299, 0.5507], ["O", 0.3587, 0.0411, 0.713], ["O", 0.0603, 0.5336, 0.4874], ["O", 0.9707, 0.2557, 0.9147], ["O", 0.2639, 0.9937, 0.087], ["O", 0.1249, 0.9323, 0.745], ["Al", 0.095, 0.9991, 0.4215], ["Al", 0.5545, 0.6357, 0.7188], ["O", 0.5455, 0.003, 0.209], ["O", 0.5789, 0.6468, 0.8844], ["Al", 0.7879, 0.8464, 0.3448], ["Hf", 0.1301, 0.9255, 0.9491], ["Hf", 0.4275, 0.7365, 0.9542], ["Hf", 0.5781, 0.8317, 0.5193], ["O", 0.869, 0.3533, 0.5383], ["O", 0.1576, 0.7569, 0.6041], ["O", 0.7527, 0.8478, 0.9652], ["O", 0.7494, 0.9, 0.4919]]}, "structure_after_r2scan": {"lattice_angstrom": [[11.429, 0.416, 0.301], [0.416, 10.961, 0.155], [0.301, 0.155, 11.027]], "sites_fractional": [["Hf", 0.8548, 0.131, 0.8738], ["Al", 0.2538, 0.8561, 0.1935], ["Hf", 0.1573, 0.1222, 0.7073], ["O", 0.0746, 0.1466, 0.3498], ["Al", 0.4572, 0.0936, 0.3455], ["O", 0.431, 0.7143, 0.7614], ["Al", 0.9541, 0.6643, 0.2468], ["Hf", 0.3037, 0.8347, 0.6984], ["O", 0.5802, 0.1808, 0.3427], ["O", 0.6274, 0.4803, 0.6946], ["O", 0.9535, 0.3541, 0.1642], ["Hf", 0.6541, 0.9185, 0.8191], ["O", 0.5604, 0.7459, 0.1014], ["O", 0.4112, 0.3648, 0.7036], ["O", 0.8165, 0.5894, 0.5752], ["O", 0.1873, 0.0645, 0.5332], ["Hf", 0.1696, 0.6488, 0.0547], ["O", 0.6841, 0.7565, 0.7216], ["Al", 0.4966, 0.2532, 0.9916], ["Hf", 0.8021, 0.4154, 0.2456], ["Al", 0.1277, 0.5991, 0.6303], ["Al", 0.8769, 0.2405, 0.6328], ["O", 0.0518, 0.5224, 0.9858], ["O", 0.7851, 0.0139, 0.749], ["Hf", 0.0773, 0.3381, 0.9898], ["O", 0.7801, 0.2334, 0.2798], ["O", 0.1895, 0.0898, 0.8891], ["Al", 0.3071, 0.7833, 0.4085], ["Al", 0.9301, 0.5048, 0.4881], ["O", 0.3881, 0.1788, 0.4908], ["O", 0.9163, 0.7768, 0.3474], ["O", 0.1868, 0.8892, 0.3477], ["O", 0.8341, 0.6336, 0.8702], ["O", 0.3908, 0.8408, 0.281], ["O", 0.1938, 0.28, 0.6246], ["Hf", 0.5777, 0.3081, 0.7509], ["O", 0.64, 0.8023, 0.3374], ["Al", 0.8483, 0.887, 0.0655], ["O", 0.3204, 0.1446, 0.2851], ["Al", 0.0562, 0.2714, 0.251], ["Hf", 0.7134, 0.6631, 0.018], ["O", 0.9825, 0.1481, 0.7099], ["O", 0.2217, 0.3487, 0.8912], ["O", 0.9992, 0.6044, 0.7231], ["O", 0.6902, 0.4217, 0.4286], ["Hf", 0.3734, 0.0404, 0.9019], ["Al", 0.4699, 0.0813, 0.5936], ["O", 0.8756, 0.7236, 0.1123], ["O", 0.5008, 0.9875, 0.4581], ["O", 0.7382, 0.0986, 0.0017], ["O", 0.577, 0.6547, 0.5575], ["Al", 0.8401, 0.6793, 0.7069], ["O", 0.7312, 0.5138, 0.1215], ["O", 0.9488, 0.9756, 0.9713], ["O", 0.5869, 0.2634, 0.1064], ["O", 0.5783, 0.2026, 0.6016], ["O", 0.0813, 0.7416, 0.9121], ["O", 0.8996, 0.8214, 0.6756], ["O", 0.7648, 0.2622, 0.7553], ["O", 0.1023, 0.5965, 0.2218], ["O", 0.1184, 0.8269, 0.1145], ["Al", 0.043, 0.8558, 0.6449], ["O", 0.9918, 0.9547, 0.5266], ["O", 0.3736, 0.1754, 0.0288], ["Al", 0.1861, 0.518, 0.3692], ["Al", 0.2975, 0.3948, 0.6101], ["Al", 0.988, 0.6254, 0.8808], ["O", 0.8913, 0.5346, 0.3327], ["O", 0.1446, 0.2243, 0.122], ["O", 0.2432, 0.5195, 0.6992], ["O", 0.4794, 0.3859, 0.9032], ["O", 0.3122, 0.5796, 0.9389], ["O", 0.5004, 0.905, 0.9218], ["Al", 0.3323, 0.4458, 0.8423], ["Hf", 0.676, 0.1248, 0.1773], ["Al", 0.6792, 0.5295, 0.5458], ["Hf", 0.229, 0.2335, 0.4376], ["O", 0.7915, 0.9564, 0.2041], ["O", 0.5595, 0.9562, 0.6682], ["O", 0.3169, 0.7252, 0.1076], ["O", 0.5267, 0.1505, 0.8577], ["O", 0.3846, 0.8148, 0.5376], ["O", 0.1383, 0.3689, 0.3257], ["O", 0.2906, 0.4098, 0.4549], ["O", 0.2956, 0.8589, 0.889], ["O", 0.2696, 0.6413, 0.3822], ["Al", 0.5362, 0.8468, 0.225], ["Al", 0.273, 0.1336, 0.1405], ["Al", 0.8412, 0.9743, 0.5917], ["Hf", 0.6895, 0.2368, 0.4513], ["O", 0.8158, 0.1348, 0.5367], ["O", 0.3474, 0.0336, 0.7107], ["O", 0.0744, 0.5477, 0.4948], ["O", 0.9553, 0.2584, 0.9202], ["O", 0.2666, 0.9849, 0.0881], ["O", 0.1245, 0.9313, 0.7476], ["Al", 0.1, 0.0049, 0.4236], ["Al", 0.5737, 0.638, 0.7344], ["O", 0.5389, 0.0106, 0.2086], ["O", 0.5863, 0.6295, 0.9007], ["Al", 0.7852, 0.8597, 0.3389], ["Hf", 0.1227, 0.9227, 0.9526], ["Hf", 0.4313, 0.7254, 0.9616], ["Hf", 0.5857, 0.8372, 0.5239], ["O", 0.9081, 0.3557, 0.5317], ["O", 0.1668, 0.7528, 0.6147], ["O", 0.7412, 0.8473, 0.9654], ["O", 0.748, 0.9108, 0.4906]]}, "run_times": ["r²SCAN and HSE06 on the channel's crystal in our DFT code (8 atoms): 15 s on 16 vCPUs (AMD EPYC).", "melt, quench and vibrations of the glass with PET-MAD, 6 runs (108 atoms): 1,012 to 2,528 s each on 4 vCPUs (AMD EPYC, Intel Xeon).", "r²SCAN relaxation of the glass in our DFT code, 6 runs (108 atoms): 90 to 277 s each on 16 vCPUs (AMD EPYC, Intel Xeon).", "levels of the glass in our DFT code, once with HSE06 and twice with dielectric-dependent PBE0, 6 runs (108 atoms): 257 to 540 s each on 16 vCPUs (AMD EPYC, Intel Xeon).", "melt and quench of the insulator on the channel with PET-MAD, 10 runs (235 atoms): 700 to 1,082 s each on 16 vCPUs (AMD EPYC, Intel Xeon).", "r²SCAN relaxation of the stack in our DFT code, 10 runs (235 atoms): 134 to 686 s each on 16 vCPUs (AMD EPYC, Intel Xeon)."]}